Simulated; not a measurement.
{"formula": "NaLiInBr3", "space_group": "P2_1/m", "property": "refractive index and optical absorption", "method": {"name": "r²SCAN+rVV10 by independent particles, moved to HSE06's gap, without excitons, local fields, phonons or spin–orbit coupling", "program": "dft", "known_error": "In our tests on 54 crystals with direct gaps over 1.2 eV, it missed the refractive index measured below the gap by 3% on average, while Abbe numbers were about a quarter too high, and absorption near the edge was often only half the measured."}, "notes": ["The onsets share the error of HSE06's gap. In our tests on 31 oxides and halides of Zn, Cd, Ga, In, Ge, Sn or Sb, HSE06's gap was nearly always narrower than the measured one, by 0.55 eV on average.", "Coordinates of k are in the reciprocal axes of the conventional cell.", "The remaining notes are on the crystal's structure and ground state.", "The gap of a halide in r²SCAN+rVV10 is typically 25 to 35% too narrow, by our tests."], "values": {"refractive_index_at_long_wavelengths": 1.92, "electronic_permittivity": 3.69, "refractive_index_at_589_nm": 2.0, "refractive_index_at_589_nm_by_polarisation": {"at 36° from c": 1.96, "along b": 2.0, "at 22° from a": 2.02}, "birefringence_at_long_wavelengths": 0.046, "birefringence_at_589_nm": 0.059, "abbe_number": 17, "onset_of_direct_absorption_at_1_per_μm_eV": 3.83, "onset_above_band_gap_eV": 0.08, "onset_of_direct_absorption_at_10_per_μm_eV": 4.39, "direct_absorption_at_589_nm_per_μm": 0, "efficiency_of_an_ideal_solar_cell_0.5_μm_thick_by_direct_absorption_percent": 0.2}, "structure": {"cell": {"a": 8.754, "b": 4.322, "c": 9.502, "beta": 104.26}, "sites": [["Na", "2e", 0.1625, 0.25, 0.1403], ["Li", "2e", 0.589, 0.25, 0.6099], ["In", "2e", 0.7031, 0.25, 0.2204], ["Br", "2e", 0.0546, 0.25, 0.8274], ["Br", "2e", 0.3044, 0.25, 0.4618], ["Br", "2e", 0.6112, 0.25, 0.8766]], "relaxed_in": "r²SCAN+rVV10", "starting_structure": "a calculated one from the Alexandria database"}, "ground_state": {"method": "r²SCAN+rVV10", "program": "dft", "energy_above_hull_meV_per_atom": 51, "magnetic_order": "none"}, "notes_on_the_results": {"notes": ["Every transition is moved up by 0.40 eV, which makes the least direct gap 3.78 eV, as in HSE06. The band gap in HSE06 is 3.74 eV, and without phonons nothing is absorbed between the two.", "The transition across r²SCAN+rVV10's least direct gap, at the zone-boundary point k = (0.5, 0, −0.5), is allowed: its Kane energy 2|p|²/m is 2.15 eV, as a mean over polarisations. That is summed over the 2 transitions within about 0.03 eV of the lowest.", "Some polarisation reaches 1 per μm at 3.79 eV, and at 4.36 eV all of them do, a spread of 0.57 eV. The first polarisation lies at 29° from a and the last along b, 90° apart.", "Up to 11 eV, the mean ε₂, smoothed by 0.1 eV, has peaks of 4.3 at 4.8 eV, 5.6 at 5.7 eV and 3.9 at 9.5 eV."]}, "run_times": {"this_property": ["HSE06 single point with band energies (12 atoms, 18 k-points, bands at 6 k-points): 22 s on 16 vCPUs (Intel Xeon).", "r²SCAN+rVV10 single point with independent-particle optics (12 atoms, 48 k-points, 108 bands, k·p interpolation between the k-points): 81 s on 4 vCPUs (Intel Xeon).", "r²SCAN+rVV10 single point with independent-particle optics (12 atoms, 48 k-points, 1 k-point for the optics, 27 empty bands): 34 s on 4 vCPUs (Intel Xeon).", "Together these used 14 vCPU-minutes."]}}